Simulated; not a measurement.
{"formula": "ScTi5", "space_group": "P-62m", "property": "plasma frequency and Fermi velocity", "method": {"name": "r²SCAN", "program": "The DFT code and BoltzTraP2 26.3.1", "known_error": "In our tests on 28 metals, its plasma frequencies missed the measured ones by 13% in the median and were mostly too high, most of all in the magnets Fe and FeSn, at 1.7 and 2.6 times the measured."}, "notes": ["BoltzTraP2 interpolated the bands from 232 irreducible k-points. The sums over the Fermi surface are at 300 K, without spin–orbit coupling. The plasma frequency is Drude's, unscreened. All electrons are taken to have one mean free path λ, which isn't calculated. Correlations that make electrons heavier are left out.", "These are the figures of the magnetic order that is given, and can change much with that order."], "caution": "The crystal's structure or ground state is in some doubt; see the notes after the results.", "values": {"plasma_frequency_eV": 2.69, "rms_fermi_velocity_1e5_m_per_s": 2.54, "resistivity_times_mean_free_path_1e-16_ohm_m2": 18.3, "lowest_plasma_frequency_eV": 2.55, "highest_plasma_frequency_eV": 2.76, "resistivity_times_mean_free_path_along_best_axis_1e-16_ohm_m2": 17.4, "resistivity_times_mean_free_path_along_worst_axis_1e-16_ohm_m2": 18.7}, "structure": {"cell": {"a": 5.202, "c": 4.684}, "sites": [["Sc", "1a", 0, 0, 0], ["Ti", "2c", "1/3", "2/3", 0], ["Ti", "3g", 0.3516, 0, 0.5]], "relaxed_in": "r²SCAN", "starting_structure": "a calculated one from the Open Quantum Materials Database"}, "ground_state": {"method": "r²SCAN", "program": "dft", "energy_above_hull_meV_per_atom": 49, "magnetic_order": "antiferromagnetic", "kind_of_order_is_decided_in_this_method": false}, "notes_on_the_results": {"notes": ["The plasma frequency is 2.76 eV in the ab plane and 2.55 along c, with a root mean square of 2.69. On their own k-mesh, these sums have 0.79 states per eV and atom at the Fermi level.", "The resistivity times λ is 18.7 × 10⁻¹⁶ Ω m² in the ab plane and 17.4 along c, with a harmonic mean of 18.3.", "The remaining notes are on the crystal's structure and ground state.", "The magnetic order is undecided, since the lowest states are too close to rank with confidence. DFT often gives a metal weak moments that the real one lacks, so this one's may not be real."]}, "run_times": {"this_property": ["r²SCAN single point with band energies, 3 runs (6 atoms, 1,100 k-points, spin-polarised): from 27 s (bands at 90 k-points) to 32 s (bands at 232 k-points) on 16 vCPUs (AMD EPYC), summing to 90 s.", "BoltzTraP2, band interpolation and Boltzmann transport, 2 runs (6 atoms, 18 bands): 4 s (90 irreducible k-points) and 5 s (232 irreducible k-points) on 4 vCPUs (AMD EPYC).", "Together these used 25 vCPU-minutes."]}}